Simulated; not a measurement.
{"formula": "AlAmTaO5", "space_group": "C2/c", "property": "refractive index and optical absorption", "method": {"name": "r²SCAN by independent particles, moved to HSE06's gap, without excitons, local fields, phonons or spin–orbit coupling", "program": "dft", "known_error": "In our test on PbTe, whose gap spin–orbit coupling nearly closes, this method falsely made it a solar cell of 28% efficiency."}, "notes": ["Spin–orbit coupling, which is left out, splits a partly filled f shell, and may change the gap and this spectrum markedly.", "The onsets share the error of HSE06's gap. We have no test on such magnets, and in our tests on four magnetic dioxides of actinides HSE06 missed the measured gap by 0.3 eV on average.", "The remaining notes are on the crystal's structure and ground state.", "Nearly all the compounds of Am from which the hull is built are copies of like elements' compounds, so a missing competing phase is likelier than usual.", "A partly filled 5f shell has several states in r²SCAN, and a calculation can end in one that is up to 0.1 eV per atom above the lowest, with another gap and another ranking of the magnetic orders. In our tests against measurement, r²SCAN bound trivalent americium too weakly, by about 0.8 eV for each Am atom, and tetravalent by 0.4. So it can make americium divalent where it really isn't.", "The ground state's moments on americium are the spins alone, without the orbital moments that spin–orbit coupling brings. In trivalent americium, the usual kind, the orbital moment cancels the spin, so americium may really have no moment.", "r²SCAN puts the filled 5f levels of americium too high and the empty ones too low, so the real gap may be much wider than r²SCAN's, as it was by 1.5 to 2 eV in our tests of three dioxides.", "With spin–orbit coupling a gap in r²SCAN is usually too narrow, so it needn't be nearer the real one than the gap without.", "r²SCAN can choose the wrong magnetic order, or give one to a crystal that really has none."], "caution": "Some of these results are doubtful; see the notes after them.", "values": {"refractive_index_at_long_wavelengths": 2.41, "electronic_permittivity": 5.83, "refractive_index_at_589_nm": 2.4, "refractive_index_at_589_nm_by_polarisation": {"at 22° from c": 1.97, "along b": 2.17, "at 47° from a": 2.95}, "birefringence_at_long_wavelengths": 0.079, "birefringence_at_589_nm": 0.971, "abbe_number": null, "onset_of_direct_absorption_at_1_per_μm_eV": 1.47, "onset_above_band_gap_eV": 0.15, "onset_of_direct_absorption_at_10_per_μm_eV": 1.63, "direct_absorption_at_589_nm_per_μm": 31, "efficiency_of_an_ideal_solar_cell_0.5_μm_thick_by_direct_absorption_percent": 29.3}, "structure": {"cell": {"a": 6.913, "b": 9.117, "c": 7.454, "beta": 114.91}, "sites": [["Al", "4e", 0, 0.3156, 0.25], ["Am", "4e", 0, 0.6697, 0.25], ["Ta", "4a", 0, 0, 0], ["O", "4e", 0, 0.9372, 0.25], ["O", "8f", 0.0917, 0.2066, 0.1048], ["O", "8f", 0.197, 0.438, 0.4049]], "relaxed_in": "r²SCAN", "starting_structure": "a guess, made by putting other elements into another crystal's structure, with its cell estimated from like compounds, by learned potentials and a fit to DFT's volumes"}, "ground_state": {"method": "r²SCAN", "program": "dft", "energy_above_hull_meV_per_atom": 15, "magnetic_order": "antiferromagnetic"}, "notes_on_the_results": {"notes": ["Spin–orbit coupling takes much of r²SCAN's gap, so this spectrum, which lacks it, may be far from the real one.", "Every transition is moved up by 0.89 eV, which makes the least direct gap 1.32 eV, as in HSE06. That is also its band gap.", "The transition across r²SCAN's least direct gap, at Γ, is forbidden or nearly so: its Kane energy 2|p|²/m is under 0.01 eV. No transition at that point up to 3.0 eV higher has a mean Kane energy of 1 eV.", "Some polarisation reaches 1 per μm at 1.44 eV, and at 1.52 eV all of them do, a spread of 0.09 eV. The first polarisation lies along c and the last along b, 90° apart.", "Up to 8 eV, the mean ε₂, smoothed by 0.1 eV, has peaks of 6.3 at 2.1 eV, 0.76 at 3.7 eV, 1.0 at 4.6 eV and 5.8 at 6.6 eV.", "Light of 589 nm lies above the direct gap, so the index there is the real part of a complex one, which we haven't tested and which can change fast with the wavelength. The mean index doesn't rise from 656 nm to 486, where it is 2.59 and 1.35, so it has no Abbe number.", "Sunlight (AM1.5G) offers 35.4 mA/cm² above the band gap of 1.32 eV, of which a film 500 nm thick on a mirror, with no reflection at its front, absorbs 31.1. With only the radiative loss of a perfect absorber with that gap, a film's efficiency would be 29.3%. That is as uncertain as the absorption near the edge.", "The shift exceeds the gap that it corrects, so the strength of the absorption near the edge is uncertain. Where that absorption is strong, the index is uncertain too, even at long wavelengths. In a magnet one shift for all transitions is crude, and those within an ion's own shell, which colour many such crystals, are missing. With Am, spin–orbit coupling could lower the edge by anything from almost nothing to about 1.2 eV, and no value from this spectrum is corrected for that. If p, d or f levels of Am form a band edge, spin–orbit coupling mixes them, which can brighten a weak or forbidden transition, though not one that parity forbids, and can shrink the spread between polarisations. r²SCAN misplaces the f levels of Am, so the transitions from or to them are unreliable."]}, "run_times": {"this_property": ["HSE06 single point with band energies (16 atoms, 45 k-points, bands at 6 k-points, spin-polarised): 4.0 min on 16 vCPUs (Intel Xeon).", "PBEsol+U single point (16 atoms, 18 k-points, spin-polarised): 22 s on 4 vCPUs (Intel Xeon).", "HSE06 single point (16 atoms, 45 k-points, spin-polarised): 2.2 min on 16 vCPUs (Intel Xeon).", "r²SCAN single point with independent-particle optics, 2 runs (16 atoms, 175 k-points, spin-polarised): 69 s (1 k-point for the optics, 53 empty bands) and 13 min (81 empty bands, k·p interpolation between the k-points) on 16 vCPUs (Intel Xeon).", "Together these used 5.4 vCPU-hours."]}}